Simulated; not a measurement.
{"formula": "SrAgAs", "space_group": "P6_3/mmc", "property": "thermal expansion", "method": {"name": "the quasi-harmonic approximation to first order (Grüneisen's relation), by finite displacements in r²SCAN", "program": "The DFT code for the forces and stresses, with our own scripts for the phonons and their sums", "known_error": "In our test of r²SCAN on 31 insulators without moments, mostly simple and all bonded in three dimensions, the mean coefficient near 300 K was typically 9% from the measured one, and nine in ten were within 20%, while the seven whose axes were compared, all uniaxial, were typically 1 × 10⁻⁶/K off along an axis and 4 at worst, which a crystal that expands more may exceed."}, "notes": ["The phonons are frozen waves at 4 special wavevectors, in supercells of up to 24 atoms, with the crystal pulled and pushed by up to 0.8%.", "The modes and the stiffness are kept as at 0 K, so above 300 K a real crystal's coefficient usually rises further than these do.", "The full quasi-harmonic approximation, which lets the crystal soften as it swells, is no surer than the first order. Here the full approximation takes each frequency as a straight line in the strain. In our test on seven cubic crystals, a fifth to a third of its rise over the first-order value came from that simplification.", "The listed modes are at the volume of 0 K, and their Grüneisen parameters are for pressure from all sides. A single mode's is less sure than a group's, above all at a low frequency.", "Left out are defects, melting and other changes of phase, and any anharmonicity beyond the modes' shift with strain.", "A mean coefficient is over the directions, and at one temperature unless a range is named. The bulk moduli are Reuss's bound. Those at 0 and 300 K are the static lattice's at those temperatures' volumes, so they have only the softening that comes from swelling. The modes are grouped by frequency, and their Grüneisen parameters are weighted by heat capacity. Those, the thermal pressures and any compliances are at the volume of 0 K with zero-point motion, and the mean coefficient is the thermal pressure over three times the modulus there.", "Wavevectors q are in the reciprocal axes of the conventional cell."], "caution": "Some of these results are doubtful; see the notes after them.", "structure": {"cell": {"a": 4.537, "c": 8.379}, "sites": [["Sr", "2a", 0, 0, 0], ["Ag", "2c", "1/3", "2/3", 0.25], ["As", "2d", "1/3", "2/3", 0.75]], "relaxed_in": "r²SCAN", "starting_structure": "a measured one from the Crystallography Open Database"}, "values": {"mean_linear_expansion_at_300_K_1e-6_per_K": 15.6, "expansion_by_axis_at_300_K_1e-6_per_K": {"a": 14.0, "b": 14.0, "c": 18.9}, "thermal_pressure_by_axis_at_300_K_MPa_per_K": {"a": 2.9, "b": 2.9, "c": 2.0}, "compliances_at_0_K_per_TPa": {"S11 + S12": 6.31, "S13": -2.16, "S33": 15.6}, "mean_linear_expansion_by_temperature_1e-6_per_K": {"100 K": 12.7, "200 K": 15.1, "300 K": 15.6, "400 K": 15.8, "500 K": 15.9, "700 K": 16.0, "1000 K": null, "1300 K": null}, "mean_linear_expansion_from_300_to_1000_K_1e-6_per_K": null, "fully_quasi_harmonic_expansion_at_300_K_1e-6_per_K": 17.1, "mean_gruneisen_parameter_at_300_K": 1.49, "mean_frequency_by_third_of_the_modes_cm-1": {"lowest": 65, "middle": 101, "highest": 168}, "gruneisen_parameter_by_third_of_the_modes": {"lowest": 1.0, "middle": 1.9, "highest": 1.6}, "part_of_mean_expansion_by_third_of_the_modes_1e-6_per_K": {"lowest": 3.6, "middle": 6.6, "highest": 5.4}, "thermal_pressure_at_300_K_MPa_per_K": 2.4, "zero_point_swelling_percent_of_volume": 0.4, "volume_at_300_K_Å3_per_atom": 25.27, "density_at_300_K_g_per_cm3": 5.92, "static_bulk_modulus_GPa": 52, "bulk_modulus_at_0_K_GPa": 51, "bulk_modulus_at_300_K_GPa": 49, "heat_capacity_at_constant_pressure_at_300_K_J_per_K_mol_atoms": 24.8, "specific_heat_at_300_K_J_per_g_K": 0.275, "calculated_wavevectors": [{"at": "q = (0, 0, 1/4)", "percent_of_zone": 6.2, "modes_as_cm-1_and_gruneisen_parameter": [[21, 2.2], [21, 2.2], [33, 1.3], [57, 2.2], [57, 2.2], [70, 0.8], [79, 0.2], [92, 2.3], [92, 2.3], [100, 0.7], [105, 2.3], [105, 2.3], [150, 1.7], [158, 1.4], [170, 1.87], [170, 1.87], [174, 1.84], [174, 1.84]]}, {"at": "q = (1/4, 0, 1/4)", "percent_of_zone": 37.5, "modes_as_cm-1_and_gruneisen_parameter": [[46, 1.0], [48, 1.8], [56, 0.1], [64, 1.9], [72, 0.2], [84, 1.4], [88, 1.6], [93, 2.1], [97, 1.0], [100, 2.0], [108, 2.0], [114, 1.8], [117, 2.0], [134, 2.0], [182, 1.69], [184, 1.7], [185, 1.43], [192, 1.34]]}, {"at": "q = (1/2, 0, 1/4)", "percent_of_zone": 18.8, "modes_as_cm-1_and_gruneisen_parameter": [[54, -1.0], [61, 2.2], [66, 1.8], [72, 0.4], [78, 1.3], [80, 1.0], [93, 2.1], [93, 2.0], [94, 1.7], [98, 2.3], [114, 1.7], [118, 1.7], [123, 1.8], [138, 1.5], [187, 1.42], [188, 1.3], [189, 1.61], [191, 1.65]]}, {"at": "q = (1/4, 1/4, 1/4)", "percent_of_zone": 37.5, "modes_as_cm-1_and_gruneisen_parameter": [[56, -0.4], [62, 0.7], [70, 1.4], [73, 0.9], [75, 1.5], [84, 1.3], [90, 1.8], [96, 2.2], [103, 1.8], [107, 1.9], [108, 1.8], [115, 2.0], [126, 1.6], [128, 1.7], [178, 1.38], [178, 1.47], [200, 1.52], [202, 1.43]]}]}, "measured": ["Measured: volume 24.55 Å³/atom (diffraction)."], "ground_state": {"method": "r²SCAN", "program": "dft", "energy_above_hull_meV_per_atom": 0, "magnetic_order": "none"}, "notes_on_the_results": {"notes": ["As a check, a set that samples the zone more coarsely (2 special wavevectors, in supercells of up to 24 atoms) gives a mean coefficient of 15.5 × 10⁻⁶/K and a mean Grüneisen parameter of 1.47, both at 300 K. Along an axis the two sets' coefficients differ by up to 1.0 × 10⁻⁶/K. Both sets were chosen by the learned potentials PET-OMAD and PET-MAD, which give 13.9 and 15.9 × 10⁻⁶/K for the mean coefficient at 300 K, on structures that the potentials relaxed and DFT didn't.", "By 1000 K its length along an axis has changed by over 1.7%, beyond which this first-order theory isn't trusted. At face value, and if the crystal stays solid, its mean coefficients in 10⁻⁶/K are 16.1 at 1000 K, 16.1 at 1300 K and an average of 16.0 from 300 to 1000 K, none of which is counted as a result.", "In the coarser set of wavevectors, the Grüneisen parameters of the groups of modes differ by up to 0.04, and their mean frequencies by up to 1%.", "Modes with a negative Grüneisen parameter cancel 1% of what the rest adds to the mean coefficient. In the coarser set that share is 1%.", "In DFT the crystal has no imaginary mode at the wavevectors that were calculated for these numbers, near the volume that zero-point motion gives it. The electrons are smeared by 0.25 eV, which can hide an instability that comes from states near the Fermi level. The crystal is stable throughout the zone in the learned potentials PET-OMAD, PET-MAD and PET-OMat, on structures that the potentials relaxed and DFT didn't.", "A separate calculation of its harmonic spectrum, by frozen waves, found no imaginary mode at its own wavevectors.", "The remaining notes are on the crystal's structure and ground state.", "Learned potentials relaxed some other structures of this formula and put them higher, and DFT didn't calculate them, so one may still be lower.", "In r²SCAN, a gap as narrow as this crystal's is often half the real one, or less."]}, "run_times": {"this_property": ["The learned potential PET-OMAD, relaxation, and quasi-harmonic phonons in supercells (6-atom unit cell): 54 s on 4 vCPUs (Intel Xeon).", "The learned potential PET-MAD, relaxation, and quasi-harmonic phonons in supercells (6-atom unit cell): 73 s on 4 vCPUs (Intel Xeon).", "The learned potential PET-OMat, relaxation, and quasi-harmonic phonons in supercells (6-atom unit cell): 53 s on 4 vCPUs (Intel Xeon).", "r²SCAN single point, 10 runs (6 atoms, 726 k-points): 17 to 18 s each on 4 vCPUs (AMD EPYC), summing to 2.9 min.", "r²SCAN single point, 64 runs (24 atoms): from 30 s to 90 s (both of those: 56 k-points) on 16 vCPUs (AMD EPYC), summing to 59 min.", "Together these used 16 vCPU-hours."]}}